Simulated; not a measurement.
{"formula": "Pd5AgTe", "space_group": "P4/mmm", "property": "Bader charges", "method": {"name": "r²SCAN, with Bader's analysis of the density", "program": "our DFT code", "known_error": "In our tests on over 100 crystals, our DFT code's and VASP's mean charges of an element differed by 0.01 e in the median, and by about 0.3 e at most, in perchlorates, where our DFT code's match a calculation with all the electrons."}, "notes": ["A Bader charge is not an oxidation state: in a salt it's usually smaller, and in an alloy it also counts how the atoms share the space.", "Our own script averages the atoms' charges, and gives any maximum of the density on a bond between two like atoms of a non-metal or metalloid to those atoms.", "Electrons between the atoms, as in an electride, count as an atom's unless the density has a maximum there.", "The values leave out spin–orbit coupling."], "values": {"mean_charges_e": {"Pd": -0.11, "Ag": 0.14, "Te": 0.42}, "mean_basin_volumes_Å3": {"Pd": 17.0, "Ag": 15.4, "Te": 19.7}}, "structure": {"cell": {"a": 4.027, "c": 7.407}, "sites": [["Pd", "1a", 0, 0, 0], ["Pd", "4i", 0, 0.5, 0.2669], ["Ag", "1c", 0.5, 0.5, 0], ["Te", "1b", 0, 0, 0.5]], "relaxed_in": "r²SCAN", "starting_structure": "a calculated one from the Alexandria database"}, "ground_state": {"method": "r²SCAN", "program": "our DFT code", "energy_above_hull_meV_per_atom": 3, "magnetic_order": "none"}, "run_times": {"this_property": ["Our DFT code, r²SCAN single point with Bader charges (7 atoms, 720 k-points): 20 s on 4 vCPUs (AMD EPYC)."]}}